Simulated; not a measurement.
{"formula": "C14H20CuN10O8", "space_group": "P-1", "property": "refractive index and optical absorption", "method": {"name": "r²SCAN+rVV10 by independent particles, moved to HSE06's gap, without excitons, local fields, phonons or spin–orbit coupling", "program": "dft", "known_error": "We have no test on magnets, and in our tests on 54 other crystals with direct gaps over 1.2 eV, it missed the refractive index measured below the gap by 3% on average."}, "notes": ["The onsets share the error of HSE06's gap. In our tests on nine magnetic oxides of copper, HSE06's gap was always wider than the measured one, by 1.4 eV on average.", "Coordinates of k are in the reciprocal axes of the conventional cell.", "The remaining notes are on the crystal's structure and ground state.", "Without a U, the gap in r²SCAN+rVV10 of a compound with moments on an open d shell can be several times too narrow.", "r²SCAN+rVV10 can choose the wrong magnetic order, or give one to a crystal that really has none."], "caution": "Some of these results are doubtful; see the notes after them.", "values": {"refractive_index_at_long_wavelengths": 1.65, "electronic_permittivity": 2.74, "refractive_index_at_589_nm": 1.67, "refractive_index_at_589_nm_by_polarisation": {"at 30° from a": 1.52, "at 30° from c": 1.73, "at 37° from b": 1.76}, "birefringence_at_long_wavelengths": 0.233, "birefringence_at_589_nm": 0.246, "abbe_number": 47, "onset_of_direct_absorption_at_1_per_μm_eV": 4.78, "onset_above_band_gap_eV": 0.6, "onset_of_direct_absorption_at_10_per_μm_eV": 6.8, "direct_absorption_at_589_nm_per_μm": 0, "efficiency_of_an_ideal_solar_cell_0.5_μm_thick_by_direct_absorption_percent": 0.0}, "structure": {"cell": {"a": 8.009, "b": 8.11, "c": 8.978, "alpha": 117.51, "beta": 102.78, "gamma": 98.33}, "sites": [["Cu", "1a", 0, 0, 0], ["C", "2i", -0.0037, 0.6638, 0.2399], ["C", "2i", 0.0725, 0.8234, 0.2305], ["C", "2i", 0.1151, 0.2857, 0.3974], ["C", "2i", 0.1659, 0.4283, 0.8949], ["C", "2i", 0.2192, 0.4767, 0.5216], ["C", "2i", 0.3162, 0.5304, 0.4337], ["C", "2i", 0.3305, 0.3608, 0.1238], ["O", "2i", 0.2603, 0.8934, 0.9322], ["O", "2i", 0.3032, 0.9393, 0.6525], ["O", "2i", 0.3992, 0.1579, 0.5915], ["O", "2i", 0.4819, 0.8001, 0.1475], ["N", "2i", 0.0376, 0.1697, 0.9007], ["N", "2i", 0.1473, 0.2249, 0.2436], ["N", "2i", 0.1824, 0.3251, 0.9767], ["N", "2i", 0.27, 0.3766, 0.2681], ["N", "2i", 0.4063, 0.0985, 0.6968], ["H", "2i", 0.0183, 0.1901, 0.4102], ["H", "2i", 0.0529, 0.6222, 0.333], ["H", "2i", 0.199, 0.933, 0.3135], ["H", "2i", 0.2212, 0.5661, 0.6559], ["H", "2i", 0.2691, 0.5587, 0.9423], ["H", "2i", 0.3005, 0.914, 0.8452], ["H", "2i", 0.3601, 0.8875, 0.0126], ["H", "2i", 0.3894, 0.2408, 0.0793], ["H", "2i", 0.4104, 0.664, 0.4723], ["H", "2i", 0.4268, 0.498, 0.1702]], "relaxed_in": "r²SCAN+rVV10", "starting_structure": "a measured one from the Crystallography Open Database"}, "ground_state": {"method": "r²SCAN+rVV10", "program": "dft", "energy_above_hull_meV_per_atom": 385, "magnetic_order": "ferromagnetic", "kind_of_order_is_decided_in_this_method": false}, "notes_on_the_results": {"notes": ["Every transition is moved up by 2.22 eV, which makes the least direct gap 4.20 eV, as in HSE06. That is also its band gap, to within 0.02 eV.", "The transition across r²SCAN+rVV10's least direct gap, at the zone-boundary point k = (0.5, 0.5, −0.5), is forbidden or nearly so: its Kane energy 2|p|²/m is under 0.01 eV. The first transition at that point whose mean Kane energy is 1 eV or more lies 2.51 eV higher.", "Direct absorption that is under 1 per μm, but can still matter in a thick piece, begins at the least direct gap of 4.20 eV.", "Some polarisation reaches 1 per μm at 4.31 eV, but from 4.34 to 4.68 eV none does, and only at 6.59 eV do they all. The first polarisation lies at 34° from b and the last at 5° from b, 35° apart. In between, the strongest absorption falls back to 0.00 per μm, at 4.58 eV.", "Up to 11 eV, the mean ε₂, smoothed by 0.1 eV, has peaks of 5.3 at 7.9 eV and 2.1 at 9.4 eV.", "The shift exceeds the gap that it corrects, so the strength of the absorption near the edge is uncertain. Where that absorption is strong, the index is uncertain too, even at long wavelengths. In a magnet one shift for all transitions is crude, and those within an ion's own shell, which colour many such crystals, are missing. Local fields, which are strong in a molecule or a molecular ion, would lower the index most along its bonds, and can halve the birefringence, though they hardly changed a carbonate's.", "A weaker band lies below the main absorption, and the onset at 1 per μm may be either's.", "The remaining notes are on the crystal's structure and ground state.", "Its volume ends 8% smaller than in the measured structure from which it began. The calculation leaves out thermal and zero-point expansion.", "The magnetic order is undecided, since the lowest states are too close to rank with confidence. The spins lie 8.0 Å or more apart and hardly couple, so they would be paramagnetic at all but the lowest temperatures."]}, "run_times": {"this_property": ["HSE06 single point with band energies (53 atoms, 18 k-points, bands at 6 k-points, spin-polarised): 73 s on 16 vCPUs (Intel Xeon).", "r²SCAN+rVV10 single point with independent-particle optics (53 atoms, 120 k-points, 219 bands, k·p interpolation between the k-points, spin-polarised): 1.8 min on 16 vCPUs (AMD EPYC).", "r²SCAN+rVV10 single point with independent-particle optics (53 atoms, 120 k-points, 1 k-point for the optics, 68 empty bands, spin-polarised): 2.7 min on 16 vCPUs (Intel Xeon).", "Together these used 92 vCPU-minutes."]}}